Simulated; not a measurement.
{"series": "CH3CHCH2* → CH2CHCH2* + H* on PtSi(011)", "what_changes": "the layer that covers the face", "about": "These values are gathered from the members' own records, and the series may have further members that aren't given here. A pair of members is compared in the methods that have both. The methods disagree on it if two put it in opposite orders, each by more than any stated margin, and it's otherwise too close to tell if one is within that margin. Signs are counted likewise. A percentage is null where the mean size is within the margin. Agreement between methods doesn't show that they're right.", "quantities": [{"quantity": "the top above the free molecule, in eV", "methods_and_checks": ["Plane-wave PAW DFT. rev-vdW-DF2 made the structures and vibrations, from starts that learned potentials proposed, and r²SCAN+rVV10, optB88-vdW and RPBE are single points on those structures. optB88-vdW is close kin to rev-vdW-DF2, so their agreement shows little. RPBE has no dispersion, so it binds large fragments too weakly, to the slab and to each other. A star marks what is adsorbed. Energies are electronic, with no zero-point energy unless they say so. PET-MAD ran with D3 dispersion. A covered cell keeps its whole layer, and no barrier to getting through that is counted. Against 15 barriers of small molecules on Ru, Rh, Ir and NiAl, derived from measurements (three are those of functionals that match molecular beams, one of them RPBE), the mean absolute error was 0.41 eV (46% of the mean size) in rev-vdW-DF2, 0.50 (55%) in r²SCAN+rVV10, 0.35 (39%) in optB88-vdW and 0.16 (18%) in RPBE. On average rev-vdW-DF2 put the 7 from the gas 0.56 eV (77%) too low, the 5 splittings on the surface 0.29 eV (31%) too low and the 3 recombinations 0.28 eV (22%) too high. In rev-vdW-DF2, 29 differences between them of over 0.2 eV (0.87 on average) were 58% off, and 86% had the right sign. So rev-vdW-DF2 missed our pass mark (0.2 eV and 25%, with differences under 50% off and 85% right in sign). RPBE met it. Trends between faces are barely tested. No measured case had a halogen, a precursor or a large ligand, or was on Mo or a silicide. That check is of clean faces. Among spectators only two values were checked, water's binding among O on Ru and CO's barrier to burning among O on Rh (with 0.44 of a layer, against the measured 0.5), and the mean absolute error was 0.18 eV (20% of the mean size) in rev-vdW-DF2, 0.33 (37%) in r²SCAN+rVV10, 0.18 (21%) in optB88-vdW and 0.27 (30%) in RPBE. These are too few for a pass."], "members": [{"member": "Pt*, 20 in the cell, or 12.7 a nm²", "note": "Its own record lists doubts. ", "rev-vdW-DF2": -0.62, "r²SCAN+rVV10": -0.86, "optB88-vdW": -0.46, "RPBE": 0.38}, {"member": "Si*, 25 in the cell, or 15.8 a nm²", "note": "Its own record lists doubts.", "rev-vdW-DF2": 0.11, "r²SCAN+rVV10": 0.09, "optB88-vdW": -0.03, "RPBE": 0.81}], "agreement": {"margin": 0.05, "all methods but RPBE": {"on_each_member's_sign": {"agree": 1, "disagree": 0, "too_close_to_tell": 1}, "on_each_pair's_order": {"agree": 1, "disagree": 0}}, "all methods": {"on_each_member's_sign": {"agree": 0, "disagree": 1, "too_close_to_tell": 1}, "on_each_pair's_order": {"agree": 1, "disagree": 0}}, "r²SCAN+rVV10 against rev-vdW-DF2": {"on_each_member's_sign": {"agree": 2, "disagree": 0}, "on_each_pair's_order": {"agree": 1, "disagree": 0}, "mean_difference": -0.13, "mean_absolute_difference_as_percent_of_the_mean_size": 35.6, "mean_absolute_difference_in_changes_between_members_as_percent_of_their_mean_size": 30.1}, "optB88-vdW against rev-vdW-DF2": {"on_each_member's_sign": {"agree": 1, "disagree": 0, "too_close_to_tell": 1}, "on_each_pair's_order": {"agree": 1, "disagree": 0}, "mean_difference": 0.01, "mean_absolute_difference_as_percent_of_the_mean_size": 41.1, "mean_absolute_difference_in_changes_between_members_as_percent_of_their_mean_size": 41.1}, "RPBE against rev-vdW-DF2": {"on_each_member's_sign": {"agree": 1, "disagree": 1}, "on_each_pair's_order": {"agree": 1, "disagree": 0}, "mean_difference": 0.85, "mean_absolute_difference_as_percent_of_the_mean_size": 232.9, "mean_absolute_difference_in_changes_between_members_as_percent_of_their_mean_size": 41.1}}}]}